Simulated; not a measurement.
{"formula": "HgGa4P4Se", "space_group": "R3m", "property": "refractive index and optical absorption", "method": {"name": "r²SCAN by independent particles, moved to HSE06's gap, without excitons, local fields, phonons or spin–orbit coupling", "program": "dft", "known_error": "In our tests on 54 crystals with direct gaps over 1.2 eV, it missed the refractive index measured below the gap by 3% on average, while Abbe numbers were about a quarter too high, and absorption near the edge was often only half the measured."}, "notes": ["If p, d or f levels of Hg form a band edge, spin–orbit coupling mixes them, which can shrink the spread between polarisations.", "The onsets share the error of HSE06's gap. In our tests on 150 semiconductors to which it gave 1 to 4 eV, HSE06 missed the measured gap by 0.3 eV on average, and was up to about 1 eV too narrow in ionic ones.", "The remaining notes are on the crystal's structure and ground state.", "With spin–orbit coupling a gap in r²SCAN is usually too narrow, so it needn't be nearer the real one than the gap without."], "caution": "Some of these results are doubtful; see the notes after them.", "structure": {"cell": {"a": 3.904, "c": 49.27}, "sites": [["Hg", "3a", 0, 0, 0], ["Ga", "3a", 0, 0, 0.1919], ["Ga", "3a", 0, 0, 0.3981], ["Ga", "3a", 0, 0, 0.5885], ["Ga", "3a", 0, 0, 0.795], ["P", "3a", 0, 0, 0.0494], ["P", "3a", 0, 0, 0.2399], ["P", "3a", 0, 0, 0.4461], ["P", "3a", 0, 0, 0.843], ["Se", "3a", 0, 0, 0.6374]], "relaxed_in": "r²SCAN", "starting_structure": "a calculated one, made by putting other elements into a structure from the Materials Project or the Crystallography Open Database and relaxing it with the learned potential PET-OMat"}, "values": {"refractive_index_at_long_wavelengths": 3.02, "electronic_permittivity": 9.12, "refractive_index_at_589_nm": 3.43, "refractive_index_at_589_nm_by_polarisation": {"across c": 3.37, "along c": 3.54}, "birefringence_at_long_wavelengths": 0.123, "birefringence_at_589_nm": 0.17, "abbe_number": null, "onset_of_direct_absorption_at_1_per_μm_eV": 1.77, "onset_above_band_gap_eV": 0.13, "onset_of_direct_absorption_at_10_per_μm_eV": 2.62, "direct_absorption_at_589_nm_per_μm": 2.1, "efficiency_of_an_ideal_solar_cell_0.5_μm_thick_by_direct_absorption_percent": 24.7}, "ground_state": {"method": "r²SCAN", "program": "dft", "energy_above_hull_meV_per_atom": 29, "magnetic_order": "none"}, "notes_on_the_results": {"notes": ["Every transition is moved up by 0.44 eV, which makes the least direct gap 1.64 eV, as in HSE06. That is also its band gap.", "The transition across r²SCAN's least direct gap, at Γ, is allowed: its Kane energy 2|p|²/m is 4.6 eV, as a mean over polarisations (6.8 across c and 0.00 along c). That is summed over the 2 transitions within about 0.03 eV of the lowest.", "Some polarisation reaches 1 per μm at 1.70 eV, and at 2.22 eV all of them do, a spread of 0.52 eV. By axis, it is first reached at 1.70 eV across c and 2.22 eV along c.", "Up to 9 eV, the mean ε₂, smoothed, has a peak of 23 at 5.2 eV.", "Light of 589 nm lies above the direct gap, so the index there is the real part of a complex one, which we haven't tested and which can change fast with the wavelength. The mean index rises by 0.3488 from 656 to 486 nm, for an Abbe number of 7.0, which doesn't count, since the crystal absorbs at or near those wavelengths.", "Sunlight (AM1.5G) offers 24.4 mA/cm² above the band gap of 1.64 eV, of which a film 500 nm thick on a mirror, with no reflection at its front, absorbs 20.1. With only the radiative loss of a perfect absorber with that gap, a film's efficiency would be 24.7%.", "Spin–orbit coupling, which is left out, narrows the least direct gap by 0.12 eV, and may move the onsets by as much.", "The remaining notes are on the crystal's structure and ground state.", "Without spin–orbit coupling, a narrow gap in r²SCAN of a compound of Sb, Te, Hg or Tl can be too wide as well as too narrow."]}, "run_times": {"this_property": ["HSE06 single point with band energies (10 atoms, 100 k-points, bands at 2 k-points): 21 min on 16 vCPUs (AMD EPYC).", "r²SCAN single point with independent-particle optics, 2 runs (10 atoms, 100 k-points): 21 s (1 k-point for the optics, 15 empty bands) and 4.1 min (42 empty bands) on 4 vCPUs (AMD EPYC).", "Together these used 5.9 vCPU-hours."]}}